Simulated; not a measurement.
{"formula": "MgMnB2O5", "space_group": "P-1", "property": "orbital make-up of the electronic states", "method": {"name": "r²SCAN+U (U = 1.7 eV on Mn), with Löwdin's projections of the states", "program": "our DFT code", "known_error": "In our tests on eleven compounds of Cr to Ni, VASP's U, which acts on other orbitals than our DFT code's, gave the d states 1 to 9 points more of the valence edge, in one made the lowest empty state another band's, and moved the d states' centre up by up to 0.4 eV and the anion's p down by up to 0.6 in the five where those were compared, while another choice of orbitals often changes a share by 10 to 60% of itself."}, "notes": ["Our DFT code projects the states on free atoms' orbitals, made orthogonal by Löwdin's method, and our own script averages over energy, so counts and shares are approximate.", "A shell's centre is the mean energy of the middle 80% of its filled states, over all its element's atoms, and its marks are the means around their 10% and 90% points. Its count includes its share of the bonds, so a formally empty shell has one too.", "What a shell has below the lowest energy that is counted, as in the 2s bands of N, O and F, is left out, so its count can be short.", "Energies are from the valence-band top, and states are counted down to −12 eV. A shell may have gaps between its marks, so its centre is a mean and needn't be a level. Weight in a distant band can pull a mark far out, and the centre too.", "The U lowers the filled states of the shell that it acts on and raises the empty ones, so these figures depend on its size.", "The shares of the highest filled and the lowest empty state are means over any states that are degenerate with them. Those within 0.3 eV can differ, since a flatter band nearby can outweigh that state.", "The remaining notes are on the crystal's structure and ground state.", "In our tests on oxides of divalent Mn or Ni, the gap in r²SCAN with a U was mostly too narrow, by up to 1.8 eV.", "r²SCAN+U can choose the wrong magnetic order, or give one to a crystal that really has none."], "caution": "Some of these results are doubtful; see the notes after them.", "structure": {"cell": {"a": 3.18, "b": 6.181, "c": 9.411, "alpha": 104.24, "beta": 89.98, "gamma": 92.13}, "sites": [["Mg", "2i", 0.2316, 0.3699, 0.0987], ["Mn", "2i", 0.2527, 0.7826, 0.6375], ["B", "2i", 0.3168, 0.3196, 0.6536], ["B", "2i", 0.3256, 0.8793, 0.165], ["O", "2i", 0.2117, 0.0905, 0.174], ["O", "2i", 0.2432, 0.2822, 0.5085], ["O", "2i", 0.2644, 0.52, 0.7512], ["O", "2i", 0.2645, 0.6953, 0.0519], ["O", "2i", 0.4681, 0.1407, 0.7044]], "relaxed_in": "r²SCAN+U (U = 1.7 eV on Mn)", "starting_structure": "a calculated one from the Materials Project"}, "values": {"filled_shells": {"Mn 3d": {"electrons_per_atom": 5.2, "centre_eV": -2.09, "lower_mark_eV": -4.8, "upper_mark_eV": -0.3}, "B 2p": {"electrons_per_atom": 1.1, "centre_eV": -5.99, "lower_mark_eV": -8.6, "upper_mark_eV": -3.6}, "O 2p": {"electrons_per_atom": 5.1, "centre_eV": -4.24, "lower_mark_eV": -7.6, "upper_mark_eV": -1.8}}, "shares_within_0.3_eV_of_the_valence_band_top_percent": {"Mn 3d": 55, "O 2p": 39, "B 2p": 2, "the rest": 4}, "shares_within_0.3_eV_of_the_conduction_band_bottom_percent": {"Mn 3d": 3, "O 2p": 3, "B 2p": 1, "the rest": 93}, "shares_of_the_highest_filled_state_percent": {"Mn 3d": 53, "O 2p": 42, "B 2p": 2, "the rest": 3}, "shares_of_the_lowest_empty_state_percent": {"Mn 3d": 2, "O 2p": 1, "the rest": 96}}, "ground_state": {"method": "r²SCAN+U", "program": "our DFT code", "energy_above_hull_meV_per_atom": 0, "magnetic_order": "antiferromagnetic"}, "notes_on_the_results": {"notes": ["The rest of the states lies in shells that aren't named, such as most elements' outer s, or in no orbital, as between the atoms. At the conduction-band bottom it is so large that the named shells are a poor description. Most metals' empty p shells aren't projected on, so their neighbours' counts and shares take in part of that weight."]}, "run_times": {"this_property": ["Our DFT code, r²SCAN+U single point with density of states (36 atoms, 75 k-points, 600-point k-mesh for the density of states, spin-polarised): 2.5 min on 16 vCPUs (AMD EPYC)."]}}